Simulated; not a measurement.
{"formula": "MgBr2·9H2O", "space_group": "C2/c", "property": "spin–orbit splittings at the band edges", "method": {"name": "r²SCAN with spin–orbit coupling", "program": "dft", "known_error": "In our tests on 11 semiconductors with no atom heavier than tellurium, r²SCAN's split-off energies were typically 5% under the measured ones (in Carrier and Wei, arXiv:cond-mat/0403409), while its gaps are usually too narrow, and its spin splittings have had only one test against measurement (Sakano et al., arXiv:1205.3005)."}, "notes": ["The bands, and so the gap, were made self-consistent with spin–orbit coupling, with no atom moved.", "The crystal has an inversion, which with time reversal keeps every level twofold, so no band's spins are split.", "Coordinates of k are in the reciprocal axes of the conventional cell.", "The remaining notes are on the crystal's structure and ground state.", "In a crystal of molecules, the gap in r²SCAN+rVV10 was typically 35 to 45% narrower than by G₀W₀ in our tests."], "values": {"r²SCAN_gap_without_the_coupling_eV": 5.06, "r²SCAN_gap_with_the_coupling_eV": 4.99, "valence_top_at": "near k = (1, 0.17, 0)", "conduction_bottom_at": "Γ", "valence_spin_splitting_meV": 0, "valence_spin_splitting_coefficient_α_eV_Å": 0, "conduction_spin_splitting_meV": 0, "conduction_spin_splitting_coefficient_α_eV_Å": 0}, "structure": {"cell": {"a": 11.505, "b": 6.307, "c": 16.055, "beta": 91.34}, "sites": [["Mg", "4a", 0, 0, 0], ["O", "4e", 0, 0.1542, 0.25], ["O", "8f", -0.011, 0.2948, 0.0507], ["O", "8f", 0.0083, 0.1278, 0.6214], ["O", "8f", 0.1755, 0.0259, 0.0033], ["O", "8f", 0.1661, 0.463, 0.6128], ["H", "8f", 0.0151, 0.0234, 0.667], ["H", "8f", 0.0529, 0.2262, 0.8616], ["H", "8f", 0.0649, 0.2493, 0.2634], ["H", "8f", 0.0757, 0.3468, 0.4172], ["H", "8f", 0.0566, 0.3767, 0.0712], ["H", "8f", 0.1273, 0.3248, 0.6154], ["H", "8f", 0.1891, 0.5072, 0.1705], ["H", "8f", 0.22, 0.0369, 0.0556], ["H", "8f", 0.2316, 0.0003, 0.959], ["Br", "8f", 0.1862, 0.4683, 0.8182]], "relaxed_in": "r²SCAN+rVV10", "starting_structure": "a calculated one from the Materials Project"}, "ground_state": {"method": "r²SCAN+rVV10", "program": "dft", "energy_above_hull_meV_per_atom": 0, "magnetic_order": "none"}, "notes_on_the_results": {"notes": ["Without the coupling, neither edge is a threefold level that lies clear of the other bands, so no split-off energy is given."]}, "run_times": {"this_property": ["r²SCAN single point, 2 runs (60 atoms): 6 s (16 k-points) and 12 s (72 k-points) on 16 vCPUs (AMD EPYC).", "r²SCAN single point with band energies, 2 runs (60 atoms, 16 k-points): 8 s (bands at 10 k-points) and 15 s (bands at 64 k-points) on 16 vCPUs (AMD EPYC).", "r²SCAN+SOC single point with band energies (60 atoms, 16 k-points, with a search for the band edges over many further k-points): 20 s on 16 vCPUs (AMD EPYC).", "Together these used 16 vCPU-minutes."]}}